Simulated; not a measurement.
{"formula": "DyCoC2", "space_group": "Amm2", "property": "plasma frequency and Fermi velocity", "method": {"name": "r²SCAN", "program": "Our DFT code and BoltzTraP2 26.3.1", "known_error": "In our tests on 28 metals, its plasma frequencies missed the measured ones by 13% in the median and were mostly too high, most of all in the magnets Fe and FeSn, at 1.7 and 2.6 times the measured."}, "notes": ["BoltzTraP2 interpolated the bands from 640 irreducible k-points. The sums over the Fermi surface are at 300 K, without spin–orbit coupling. The plasma frequency is Drude's, unscreened. All electrons are taken to have one mean free path λ, which isn't calculated. Correlations that make electrons heavier are left out.", "The remaining notes are on the crystal's structure and ground state.", "The crystal lies 5 meV per atom above another structure of this formula, one built by analogy with a form of SmCoC₂, in space group Cc.", "Dy is calculated as trivalent, with its 4f electrons held in the core, so their moment and levels are left out. Its PAW file is pslibrary's, regenerated with an added f projector that was set by agreement with VASP.", "r²SCAN puts the magnetic metals Cr, Fe and Co too low in energy beside many of their compounds, so one that has been made can seem unstable, most of all where that element is among its competing phases."], "values": {"plasma_frequency_eV": 2.15, "rms_fermi_velocity_1e5_m_per_s": 2.51, "resistivity_times_mean_free_path_1e-16_ohm_m2": 28.6, "lowest_plasma_frequency_eV": 2.03, "highest_plasma_frequency_eV": 2.36, "resistivity_times_mean_free_path_along_best_axis_1e-16_ohm_m2": 22.2, "resistivity_times_mean_free_path_along_worst_axis_1e-16_ohm_m2": 34.8}, "structure": {"cell": {"a": 3.561, "b": 4.467, "c": 5.956}, "sites": [["Dy", "2a", 0, 0, 0], ["Co", "2b", 0.5, 0, 0.3848], ["C", "4e", 0.5, 0.154, 0.693]], "relaxed_in": "r²SCAN", "starting_structure": "a calculated one from the Materials Project"}, "ground_state": {"method": "r²SCAN", "program": "our DFT code", "energy_above_hull_meV_per_atom": 5, "magnetic_order_without_4f_moments": "none"}, "notes_on_the_results": {"notes": ["The plasma frequency is 2.36 eV along a, 2.06 along c and 2.03 along b, with a root mean square of 2.15.", "The resistivity times λ is 22.2 × 10⁻¹⁶ Ω m² along a, 32.1 along b and 34.8 along c, with a harmonic mean of 28.6."]}, "run_times": {"this_property": ["Our DFT code, r²SCAN single point with band energies, 3 runs (4 atoms, 972 k-points): from 12 s (bands at 256 k-points) to 18 s (bands at 640 k-points) on 4 vCPUs (AMD EPYC), summing to 43 s.", "BoltzTraP2, band interpolation and Boltzmann transport, 2 runs (4 atoms, 2 bands): 2 s (256 irreducible k-points) and 3 s (640 irreducible k-points) on 4 vCPUs (AMD EPYC).", "Together these used 3.2 vCPU-minutes."]}}